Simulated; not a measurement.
{"molecule": "Cu(nacnac)(NCMe)", "what": "How (acetonitrile)(N,N'-dimethyl-2,4-pentanediiminato)copper ionises, takes up an electron and breaks into ions, in the gas", "formula": "C9H16CuN3", "ligands": {"nacnac": "N,N'-dimethyl-2,4-pentanediiminato", "NCMe": "acetonitrile"}, "about": "Each species is calculated as one molecule in vacuum, in its lowest form found. Molecules are chosen to fill series, and some have never been made.", "note": "Cu(nacnac)(NCMe) has 1 further Cu–C contact at a bonding distance (1.99 Å).", "series": ["The ions of Cu(NCMe)X, in the gas", "The ions of Cu(nacnac)L (L neutral), in the gas", "Ions by the loss of X from Cu(NCMe)X, in the gas", "Ions by the loss of nacnac from Cu(nacnac)L (L neutral), in the gas", "Ions by the loss of NCMe from Cu(NCMe)X, in the gas", "Ions by the loss of L from Cu(nacnac)L (L neutral), in the gas"], "method": {"program": "PySCF 2.15.1, with density fitting. Our own code converges most of its orbitals, by direct minimisation, moves the atoms, and does some of its sums in a faster order.", "structures": "Relaxed in ωB97X-D3(BJ) and def2-TZVP (def2-SVP on C and H past 12 atoms), with core potentials beyond Kr, and with diffuse s and p functions for an anion. Differences of its forces gave the harmonic vibrations. Hirshfeld's charges and spins rest on spherical, spin-restricted Hartree–Fock atoms in their ground configurations, with fractional fillings.", "search": "A neutral's shapes, conformers and spins were searched with the learned potential OrbMol-v2, and then with DFT. Each ion was relaxed in its likely spins, first in def2-SVP, from the neutral's structure, from forms that the potential proposed and, with up to 8 atoms, from stretched and bent ones. It's the lowest form that any start reached, even if its bonds changed. Other isomers weren't searched for, and may lie lower. Anions were also given a start with an acetonitrile bound side-on. For Cu(nacnac)(NCMe) the neutral was also given a start with its acetonitrile side-on, and the ions started from an earlier search's forms too. For Cu(nacnac)(NCMe) and Cu(nacnac)(NCMe)⁻, a low form with other bonds that the search had passed over was then tried in ωB97M-V. DFT then also relaxed Cu(nacnac)(NCMe)⁻ and Cu(NCMe)⁻ from the potential's forms with an acetonitrile split into CH3 and CN on the metal. No neutral had such a start, so an affinity to one of those forms includes the energy of its change of bonds. Whatever its spin, such a further form is given only if, with the shared terms, it's over 0.05 eV below the first in ωB97M-V, and below it in another functional too.", "energies": "Differences of single points on those structures, with all electrons and scalar relativity (X2C), in x2c-TZVPPall with diffuse s, p and d functions (on H, x2c-TZVPall with a diffuse s). Each electronic state is the lowest found in ωB97X-D3(BJ), and the other methods start from it. Open shells are unrestricted, and so is a singlet where that was found to lower it. The main method is ωB97M-V, whose VV10 term is added after convergence, and B2GP-PLYP is a double hybrid. Each species has the spin that is lowest in ωB97M-V, unless all three other functionals put another lower. PBE0, and r²SCAN more so, tend to spread a hole or an extra electron too widely, which makes such ions too stable. An anion counts only if it holds its electron, in ωB97M-V and at its own structure, since the energy of one that doesn't depends on the basis.", "shared_terms": "Every method's value includes the same spin–orbit shift, from two-component X2C with Boettger's screening, in a split-valence basis, with 30% exact and 70% non-collinear Slater exchange, whose spin part is scaled where a transition metal's spin would otherwise change. In tests that scaling itself lowered a state by up to 0.14 eV (2% of an ionisation energy), and which states had it isn't recorded. The shift can also miss much of a degenerate level's lowering, which matters most in small radicals of heavy metals. Adiabatic values and thresholds are for 0 K, with the same unscaled zero-point energies. Vertical ones have none. An affinity is positive where the anion lies below the neutral.", "neutrals_whose_search_was_refined_in_PBE0-D3(BJ)_in_dft": ["Cu(nacnac)(NCMe)", "nacnac", "Cu(nacnac)", "MeCN"]}, "checks_against_measurements": ["On 24 measured vertical ionisation energies of transition metals' compounds (d⁰ and d¹⁰ halides and oxides, metallocenes and two carbonyls), ωB97M-V is off by a mean of 0.22 eV (2.3%), which passes the limit of 5% that was set beforehand, as do its trends. It had no case like this one, so this counts as unchecked.", "On 23 measured adiabatic ionisation energies of transition metals' compounds (small oxides, carbonyls, Cp compounds and three monofluorides), ωB97M-V is off by a mean of 0.22 eV (2.9%), which passes the limit of 5% that was set beforehand, as do its trends. It had no case like this one, so this counts as unchecked.", "On 36 measured adiabatic electron affinities of transition metals' compounds (mostly oxides and carbonyls, with only two halides), ωB97M-V is off by a mean of 0.20 eV (9.8%), which passes the limit of 12% that was set beforehand, as do its trends. It had no case like this one, so this counts as unchecked.", "On 14 measured vertical detachment energies (two thirds of them of metal halides' closed-shell anions), ωB97M-V is off by a mean of 0.13 eV (2.7%), but that is too few to judge. It gave no value for 1 more. Its mean signed error is -2.0%, and its largest is 0.22 eV. Its differences between related molecules are 17% off, and 5 of the 5 that are clearly not zero have the right sign. The other methods' mean errors are PBE0-D3(BJ) 11.1% on 14, r²SCAN-D4 15.0% on 14, B2GP-PLYP-D3(BJ) 5.4% on 14, CCSD(T) 1.2% on 14.", "On 16 measured thresholds of dissociative ionisation (of halomethanes, three hydrides and three carbonyls), ωB97M-V is off by a mean of 0.25 eV (2.1%), which passes the limit of 3% that was set beforehand, as do its trends. It had no case like this one, so this counts as unchecked.", "Vertical affinities and the other thresholds have no check of their own."], "check_of_the_search": "120 of these molecules, of up to 25 atoms, were drawn at random and calculated again from other starts, with twice the search. Of 63 main-group ones, 59 kept their ionisation energies and adiabatic affinity within 0.05 eV (about 0.5% of an ionisation energy), and in 1 a value changed by over 0.2 eV or only one search found the ion. Of 57 with a transition metal, 54 kept their ionisation energies and adiabatic affinity within 0.05 eV (about 0.5% of an ionisation energy), and in none a value changed by over 0.2 eV or only one search found the ion.", "check_in_a_second_code": "Psi4 1.11 repeated ωB97M-V's single points for 56 small molecules drawn at random, from its own first guess and with no search for the electronic state. Of 99 adiabatic ionisation energies and affinities, 88 agree within 0.02 eV (about 0.2% of an ionisation energy, or 1% of an affinity), and 9 differ by over 0.1 eV. In 8 of those Psi4's total energies are the higher, as they would be if it stopped in a higher state. The median difference is 0.3 meV. ", "doubts": ["Some of these results are doubtful; see the notes after them."], "ionisation": {"vertical_ionisation_energy": {"eV": {"ωB97M-V": 6.51, "PBE0-D3(BJ)": 6.45, "r²SCAN-D4": 6.41, "B2GP-PLYP-D3(BJ)": 6.73}, "agreement": "They agree on its sign, and span 0.32 eV (5% of ωB97M-V's).", "of_which_eV": {"spin–orbit": 0.0}}, "adiabatic_ionisation_energy": {"the_ion_is": "rearranged", "eV": {"ωB97M-V": 5.91, "PBE0-D3(BJ)": 5.94, "r²SCAN-D4": 6.08, "B2GP-PLYP-D3(BJ)": 6.24}, "agreement": "They agree on its sign, and span 0.33 eV (6% of ωB97M-V's).", "of_which_eV": {"zero-point": -0.06, "spin–orbit": 0.0}}, "the_ion's_relaxation_from_the_neutral's_structure_in_ωB97M-V_eV": -0.54, "the_orbital_that_is_emptied_in_ωB97M-V": {"percent_on": {"N 2p": 47, "C 2p": 43, "H 1s": 5}, "rms_radius_Å": 2.0, "without_that_electron_it_is_a": "doublet"}, "notes": ["Cu(nacnac)(NCMe)⁺ has 1 stretched or broken Cu–C bond (3.05 Å).", "A spectrum is unlikely to show the adiabatic value, since that form is so unlike the neutral, and a barrier may lie between them.", "In the search's def2-SVP, the lowest form with the neutral's bonds is a doublet 0.5 eV higher, which may not be a minimum."]}, "attachment": {"adiabatic_electron_affinity": {"the_ion_is": "rearranged", "eV": {"ωB97M-V": 0.65, "PBE0-D3(BJ)": 0.43, "r²SCAN-D4": 0.46, "B2GP-PLYP-D3(BJ)": -0.38}, "agreement": "They disagree on its sign, and span 1.03 eV (158% of ωB97M-V's).", "of_which_eV": {"zero-point": 0.18, "spin–orbit": 0.0}}, "anion's_vertical_detachment_energy": {"the_ion_is": "rearranged", "eV": {"ωB97M-V": 2.85, "PBE0-D3(BJ)": 2.58, "r²SCAN-D4": 2.24, "B2GP-PLYP-D3(BJ)": 1.73}, "agreement": "They agree on its sign, and span 1.12 eV (39% of ωB97M-V's).", "of_which_eV": {"spin–orbit": 0.0}}, "the_extra_electron's_orbital_in_the_relaxed_anion_in_ωB97M-V": {"percent_on": {"C 2p": 39, "Cu 3d": 29, "N 2p": 14, "C 2s": 11}, "rms_radius_Å": 2.0, "without_that_electron_it_is_a": "singlet"}, "notes": ["At the neutral's structure, Cu(nacnac)(NCMe)⁻ isn't bound in these calculations, so no vertical affinity is given.", "Cu(nacnac)(NCMe)⁻ has 1 stretched or broken Cu–N bond (3.17 Å), 1 stretched or broken C–C bond (3.01 Å) and 1 new Cu–C contact at a bonding distance (2.02 Å).", "A spectrum is unlikely to show the adiabatic value, since that form is so unlike the neutral, and a barrier may lie between them.", "In ωB97M-V a doublet form of Cu(nacnac)(NCMe)⁻ with no acetonitrile split lies 0.81 eV higher at 0 K, and gives an affinity of -0.16 eV.", "With its dipole of 3.1 D in ωB97M-V, the neutral may hold an electron very weakly at its own structure, farther out than these bases reach."]}, "breaking": {"a_threshold_is": "The least energy that an electron has to bring, for two parts at rest in their lowest forms. An ion can appear later than that, since no barrier or rate of breaking is calculated, and attachment happens only at the molecule's resonances, which aren't calculated either. A negative threshold means that the step gives out energy. To break a bond into neutrals or an ion pair, an electron usually has to excite the molecule first, which can take several eV more than the energy given. Only the breaks that are listed were calculated, and another, such as one within a ligand or the loss of H2 or HX, may need less.", "breaks": [{"parts": [{"species": "Cu(NCMe)", "name": "(acetonitrile)copper", "spins": {"Cu(NCMe)": "doublet", "Cu(NCMe)⁺": "singlet", "Cu(NCMe)⁻": "singlet"}, "in_ωB97M-V_eV": {"adiabatic ionisation energy": 5.4, "adiabatic electron affinity, to Cu(NCMe)⁻ (rearranged)": 3.48}, "notes": ["Cu(NCMe)⁻ has 1 stretched or broken Cu–N bond (3.07 Å), 1 stretched or broken C–C bond (3.87 Å) and 2 new Cu–C contacts at a bonding distance (1.91, 1.96 Å).", "In ωB97M-V a singlet form of Cu(NCMe)⁻ with no acetonitrile split, in loosely held pieces, lies 2.30 eV higher at 0 K, and gives an affinity of 1.18 eV."]}, {"species": "nacnac", "name": "the neutral radical of the N,N'-dimethyl-2,4-pentanediiminato ligand", "spins": {"nacnac": "doublet", "nacnac⁺": "singlet", "nacnac⁻": "singlet"}, "in_ωB97M-V_eV": {"adiabatic ionisation energy, to nacnac⁺ (rearranged)": 4.39, "adiabatic electron affinity": 1.7}, "notes": ["nacnac⁺ has 1 new N–N contact at a bonding distance (1.36 Å).", "In the search's def2-SVP, the lowest form with the neutral's bonds is a singlet 3.6 eV higher, which may not be a minimum."]}], "thresholds": [{"bond dissociation energy at 0 K": "Cu(nacnac)(NCMe) → Cu(NCMe) + nacnac", "eV": {"ωB97M-V": 3.97, "PBE0-D3(BJ)": 4.0, "r²SCAN-D4": 4.32, "B2GP-PLYP-D3(BJ)": 4.49}, "agreement": "They agree on its sign, and span 0.52 eV (13% of ωB97M-V's).", "of_which_eV": {"zero-point": -0.16, "spin–orbit": 0.0}}, {"dissociative ionisation": "e⁻ + Cu(nacnac)(NCMe) → Cu(NCMe)⁺ + nacnac + 2 e⁻", "eV": {"ωB97M-V": 9.38, "PBE0-D3(BJ)": 9.57, "r²SCAN-D4": 10.17, "B2GP-PLYP-D3(BJ)": 9.98}, "agreement": "They agree on its sign, and span 0.79 eV (8% of ωB97M-V's).", "of_which_eV": {"zero-point": -0.15, "spin–orbit": 0.0}, "dissociation_energy_of_Cu(nacnac)(NCMe)⁺_into_these_in_ωB97M-V_eV": 3.46}, {"dissociative ionisation": "e⁻ + Cu(nacnac)(NCMe) → Cu(NCMe) + nacnac⁺ (rearranged) + 2 e⁻", "eV": {"ωB97M-V": 8.37, "PBE0-D3(BJ)": 8.32, "r²SCAN-D4": 8.87, "B2GP-PLYP-D3(BJ)": 8.74}, "agreement": "They agree on its sign, and span 0.55 eV (7% of ωB97M-V's).", "of_which_eV": {"zero-point": 0.02, "spin–orbit": 0.0}, "dissociation_energy_of_Cu(nacnac)(NCMe)⁺_into_these_in_ωB97M-V_eV": 2.45}, {"dissociative attachment": "e⁻ + Cu(nacnac)(NCMe) → Cu(NCMe)⁻ (rearranged) + nacnac", "eV": {"ωB97M-V": 0.49, "PBE0-D3(BJ)": 0.78, "r²SCAN-D4": 0.89, "B2GP-PLYP-D3(BJ)": 0.98}, "agreement": "They agree on its sign, and span 0.49 eV (100% of ωB97M-V's).", "of_which_eV": {"zero-point": -0.29, "spin–orbit": 0.0}, "dissociation_energy_of_Cu(nacnac)(NCMe)⁻_into_these_in_ωB97M-V_eV": 1.14}, {"dissociative attachment": "e⁻ + Cu(nacnac)(NCMe) → Cu(NCMe) + nacnac⁻", "eV": {"ωB97M-V": 2.27, "PBE0-D3(BJ)": 2.34, "r²SCAN-D4": 2.65, "B2GP-PLYP-D3(BJ)": 2.64}, "agreement": "They agree on its sign, and span 0.38 eV (17% of ωB97M-V's).", "of_which_eV": {"zero-point": -0.18, "spin–orbit": 0.0}, "dissociation_energy_of_Cu(nacnac)(NCMe)⁻_into_these_in_ωB97M-V_eV": 2.92}, {"ion pair": "e⁻ + Cu(nacnac)(NCMe) → Cu(NCMe)⁻ (rearranged) + nacnac⁺ (rearranged) + e⁻", "eV": {"ωB97M-V": 4.89, "PBE0-D3(BJ)": 5.1, "r²SCAN-D4": 5.44, "B2GP-PLYP-D3(BJ)": 5.24}, "agreement": "They agree on its sign, and span 0.55 eV (11% of ωB97M-V's).", "of_which_eV": {"zero-point": -0.11, "spin–orbit": 0.0}}]}, {"parts": [{"species": "Cu(nacnac)", "name": "(N,N'-dimethyl-2,4-pentanediiminato)copper", "spins": {"Cu(nacnac)": "singlet", "Cu(nacnac)⁺": "doublet"}, "in_ωB97M-V_eV": {"adiabatic ionisation energy": 6.65}, "notes": ["The lowest form found of Cu(nacnac)⁻ doesn't hold its electron in ωB97M-V."]}, {"species": "MeCN", "name": "acetonitrile", "spins": {"MeCN": "singlet", "MeCN⁺": "doublet"}, "in_ωB97M-V_eV": {"adiabatic ionisation energy": 11.86}, "notes": ["No form of MeCN⁻ was found that holds its electron and lies less than 1 eV above MeCN, in ωB97X-D3(BJ) and without zero-point energy."]}], "thresholds": [{"bond dissociation energy at 0 K": "Cu(nacnac)(NCMe) → Cu(nacnac) + MeCN", "eV": {"ωB97M-V": 0.83, "PBE0-D3(BJ)": 0.98, "r²SCAN-D4": 1.29, "B2GP-PLYP-D3(BJ)": 1.05}, "agreement": "They agree on its sign, and span 0.46 eV (55% of ωB97M-V's).", "of_which_eV": {"zero-point": -0.06, "spin–orbit": 0.0}}, {"dissociative ionisation": "e⁻ + Cu(nacnac)(NCMe) → Cu(nacnac)⁺ + MeCN + 2 e⁻", "eV": {"ωB97M-V": 7.48, "PBE0-D3(BJ)": 7.6, "r²SCAN-D4": 7.95, "B2GP-PLYP-D3(BJ)": 7.91}, "agreement": "They agree on its sign, and span 0.47 eV (6% of ωB97M-V's).", "of_which_eV": {"zero-point": -0.1, "spin–orbit": 0.0}, "dissociation_energy_of_Cu(nacnac)(NCMe)⁺_into_these_in_ωB97M-V_eV": 1.57}, {"dissociative ionisation": "e⁻ + Cu(nacnac)(NCMe) → Cu(nacnac) + MeCN⁺ + 2 e⁻", "eV": {"ωB97M-V": 12.69, "PBE0-D3(BJ)": 12.77, "r²SCAN-D4": 12.97, "B2GP-PLYP-D3(BJ)": 13.11}, "agreement": "They agree on its sign, and span 0.42 eV (3% of ωB97M-V's).", "of_which_eV": {"zero-point": -0.2, "spin–orbit": 0.0}, "dissociation_energy_of_Cu(nacnac)(NCMe)⁺_into_these_in_ωB97M-V_eV": 6.78}]}], "notes": ["In ωB97M-V the lowest dissociative ionisation here is e⁻ + Cu(nacnac)(NCMe) → Cu(nacnac)⁺ + MeCN + 2 e⁻, at 7.48 eV. It's the lowest in the other methods too.", "In ωB97M-V the lowest dissociative attachment here is e⁻ + Cu(nacnac)(NCMe) → Cu(NCMe)⁻ (rearranged) + nacnac, at 0.49 eV. It's the lowest in the other methods too.", "Of the thresholds given, the lowest whose ion keeps its own bonds is e⁻ + Cu(nacnac)(NCMe) → Cu(NCMe) + nacnac⁻, at 2.27 eV."]}, "structures": [{"species": "Cu(nacnac)(NCMe)", "spin": "singlet", "in_ωB97X-D3(BJ)": {"parts": [{"part": "Cu", "count": 1, "Hirshfeld_charge_e": 0.44}, {"part": "nacnac", "count": 1, "distances_Å": {"Cu–N": [1.916, 1.946]}, "Hirshfeld_charge_e": -0.34}, {"part": "NCMe", "count": 1, "distances_Å": {"Cu–N": 1.964}, "Hirshfeld_charge_e": -0.1}], "angles_degrees": {"N–Cu–N": [101, 107, 152]}, "zero_point_energy_eV": 6.614, "atoms_Å": "Cu 0.000 0.000 0.000; C 4.235 0.152 -0.217; C 2.802 -0.303 -0.008; N 1.816 0.556 -0.250; C 2.173 1.890 -0.710; C 2.637 -1.626 0.438; C 1.444 -2.341 0.719; C 1.613 -3.774 1.185; N 0.236 -1.837 0.596; C -0.916 -2.670 0.912; H 4.474 1.015 0.424; H 4.942 -0.655 0.016; H 4.402 0.467 -1.259; H 2.711 1.879 -1.675; H 2.807 2.436 0.013; H 1.263 2.484 -0.854; H 3.561 -2.186 0.588; H 1.105 -4.470 0.500; H 2.673 -4.053 1.240; H 1.163 -3.916 2.180; H -1.832 -2.089 0.752; H -0.969 -3.570 0.273; H -0.910 -3.009 1.964; C -1.415 2.755 -0.845; C -1.406 1.349 -0.388; N -1.933 0.344 -0.041; H -2.451 3.113 -0.928; H -0.920 2.833 -1.823; H -0.866 3.384 -0.130"}}, {"species": "Cu(nacnac)(NCMe)⁺", "spin": "doublet", "⟨S²⟩_in_ωB97M-V": 0.79, "starts_relaxed": {"by the learned potential": 32, "by DFT": 3}, "in_ωB97X-D3(BJ)": {"parts": [{"part": "Cu", "count": 1, "Hirshfeld_charge_e": 0.38, "Hirshfeld_spin": 0.04}, {"part": "nacnac", "count": 1, "distances_Å": {"Cu–N": [2.002, 2.003]}, "Hirshfeld_charge_e": 0.44, "Hirshfeld_spin": 0.95}, {"part": "NCMe", "count": 1, "distances_Å": {"Cu–N": 1.906}, "Hirshfeld_charge_e": 0.18, "Hirshfeld_spin": 0.0}], "angles_degrees": {"N–Cu–N": [98, 131]}, "zero_point_energy_eV": 6.551, "atoms_Å": "Cu 0.000 0.000 0.000; C 4.333 -0.229 -0.330; C 2.866 -0.552 -0.167; N 1.957 0.381 -0.190; C 2.386 1.763 -0.376; C 2.528 -1.944 0.016; C 1.271 -2.623 0.215; C 1.333 -4.123 0.386; N 0.137 -1.981 0.248; C -1.087 -2.746 0.460; H 4.670 0.454 0.466; H 4.956 -1.131 -0.294; H 4.514 0.278 -1.291; H 2.905 1.889 -1.341; H 3.079 2.075 0.422; H 1.511 2.422 -0.360; H 3.393 -2.611 0.009; H 0.730 -4.627 -0.385; H 2.361 -4.498 0.319; H 0.922 -4.419 1.364; H -1.945 -2.064 0.481; H -1.239 -3.480 -0.349; H -1.051 -3.298 1.413; C -3.583 2.741 -0.108; C -2.423 1.856 -0.075; N -1.512 1.160 -0.048; H -3.962 2.886 0.914; H -4.372 2.291 -0.728; H -3.295 3.714 -0.532"}}, {"species": "Cu(nacnac)(NCMe)⁻", "spin": "doublet", "⟨S²⟩_in_ωB97M-V": 0.75, "starts_relaxed": {"by the learned potential": 28, "by DFT": 5}, "in_ωB97X-D3(BJ)": {"parts": [{"part": "Cu", "count": 1, "Hirshfeld_charge_e": 0.52, "Hirshfeld_spin": 0.57}, {"part": "nacnac", "count": 1, "distances_Å": {"Cu–N": [2.019, 2.062]}, "Hirshfeld_charge_e": -0.52, "Hirshfeld_spin": 0.11}, {"part": "NCMe", "count": 1, "distances_Å": {"Cu–N": 3.173}, "Hirshfeld_charge_e": -1.0, "Hirshfeld_spin": 0.31}], "angles_degrees": {"N–Cu–N": [92, 100, 141]}, "zero_point_energy_eV": 6.434, "atoms_Å": "Cu 0.000 0.000 0.000; C -3.287 -2.699 -1.230; C -1.941 -1.993 -1.148; N -1.782 -0.986 -0.323; C -2.917 -0.556 0.478; C -0.929 -2.494 -2.008; C 0.382 -1.994 -2.187; C 1.234 -2.715 -3.222; N 0.884 -0.970 -1.535; C 2.245 -0.551 -1.827; H -4.076 -1.999 -1.552; H -3.254 -3.534 -1.943; H -3.587 -3.090 -0.245; H -3.258 -1.343 1.178; H -3.786 -0.259 -0.139; H -2.624 0.322 1.068; H -1.205 -3.350 -2.626; H 2.170 -3.084 -2.774; H 0.693 -3.569 -3.651; H 1.514 -2.036 -4.043; H 2.466 0.359 -1.255; H 2.996 -1.311 -1.537; H 2.397 -0.323 -2.898; C 1.566 -0.018 1.270; C -0.687 1.822 0.496; N -1.071 2.876 0.804; H 2.207 0.867 1.120; H 2.171 -0.937 1.152; H 1.162 0.026 2.298"}}], "notes_on_the_results": {"doubts": ["The double hybrid lies 0.81 eV outside the other functionals' range for the adiabatic electron affinity. Either side may be wrong, as where one determinant describes a species badly.", "In the reference determinant of B2GP-PLYP-D3(BJ), Cu(nacnac)(NCMe)⁺ is a mixture of spins (⟨S²⟩ is 0.92, against 0.75 for a pure doublet), which makes B2GP-PLYP-D3(BJ) less sure.", "In the reference determinant of B2GP-PLYP-D3(BJ), nacnac is a mixture of spins (⟨S²⟩ is 0.94, against 0.75 for a pure doublet), which makes B2GP-PLYP-D3(BJ) less sure.", "In the reference determinant of B2GP-PLYP-D3(BJ), Cu(nacnac)⁺ is a mixture of spins (⟨S²⟩ is 0.91, against 0.75 for a pure doublet), which makes B2GP-PLYP-D3(BJ) less sure.", "In the reference determinant of B2GP-PLYP-D3(BJ), Cu(nacnac)(NCMe)⁺ at the neutral's structure is a mixture of spins (⟨S²⟩ is 0.94, against 0.75 for a pure doublet), which makes B2GP-PLYP-D3(BJ) less sure."]}, "run_times": ["ωB97X-D3(BJ) relaxations of a neutral species, with its vibrations, and its single points in four functionals and with spin–orbit coupling, and its ions at that structure, its Hartree–Fock orbitals and its dipole in small fields, in PySCF, 3 runs (23 to 29 atoms): 1,043 to 4,029 s each on 16 vCPUs (AMD EPYC).", "search over the ions' shapes, conformers and spins, with the learned potential OrbMol-v2, 5 runs (6 to 29 atoms): 21 to 385 s each on 4 vCPUs (AMD EPYC, Intel Xeon).", "ωB97X-D3(BJ) relaxations of a cation, with its vibrations, and its single points in four functionals and with spin–orbit coupling, in PySCF, 2 runs (23 to 29 atoms): 1,059 to 3,637 s each on 16 vCPUs (AMD EPYC).", "ωB97X-D3(BJ) relaxations of an anion, with its vibrations, and its single points in four functionals and with spin–orbit coupling, in PySCF, 3 runs (29 atoms): 1,650 to 3,487 s each on 16 vCPUs (AMD EPYC).", "search over shapes, conformers and spins, with the learned potential OrbMol-v2 (7 atoms): 21 s on 4 vCPUs (AMD EPYC).", "ωB97X-D3(BJ) relaxations of a neutral species, with its vibrations, and its single points in four functionals and with spin–orbit coupling, and its ions at that structure, its Hartree–Fock orbitals and its dipole in small fields, in PySCF, 2 runs (6 to 7 atoms): 127 to 839 s each on 4 vCPUs (AMD EPYC).", "ωB97X-D3(BJ) relaxations of a cation, with its vibrations, and its single points in four functionals and with spin–orbit coupling, in PySCF, 2 runs (6 to 7 atoms): 126 to 217 s each on 4 vCPUs (AMD EPYC).", "ωB97X-D3(BJ) relaxations of an anion, with its vibrations, and its single points in four functionals and with spin–orbit coupling, in PySCF, 2 runs (7 atoms): 169 to 732 s each on 4 vCPUs (AMD EPYC).", "ωB97X-D3(BJ) relaxations of a neutral species, with its vibrations, and its single points in four functionals and with spin–orbit coupling, and its ions at that structure, its Hartree–Fock orbitals and its dipole in small fields, in PySCF (22 atoms): 1,547 s on 8 vCPUs (AMD EPYC).", "ωB97X-D3(BJ) relaxations of a cation, with its vibrations, and its single points in four functionals and with spin–orbit coupling, in PySCF (22 atoms): 863 s on 8 vCPUs (AMD EPYC).", "ωB97X-D3(BJ) relaxations of an anion, with its vibrations, and its single points in four functionals and with spin–orbit coupling, in PySCF (22 atoms): 1,187 s on 8 vCPUs (AMD EPYC).", "ωB97X-D3(BJ) relaxations of an anion, in PySCF (23 atoms): 1,493 s on 16 vCPUs (AMD EPYC).", "ωB97X-D3(BJ) relaxations of an anion, in PySCF (6 atoms): 135 s on 4 vCPUs (AMD EPYC)."]}